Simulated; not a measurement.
{"formula": "Ca2Co3O8", "space_group": "P-1", "property": "electronic permittivity and Born charges", "method": {"name": "HSE06 perturbation theory, with the ions held, on the structure from r²SCAN+U (U = 2.3 eV on Co), in its magnetic order and averaged over that order's domains", "program": "dft", "known_error": "In our tests of HSE06 on 15 magnetic insulators, beside four in which it gave no value or didn't finish, the electronic permittivity was typically 6% from the measured one, and no crystal's mean error was much over 10%, except in two compounds of Eu, whose values were 20 and 51% too high."}, "notes": ["The indices and the reflectance, at normal incidence, hold well below the gap and above the vibrations, and the polarisability is by Clausius and Mossotti's relation. A single permittivity is a mean over directions, and the single index and the reflectance follow from the mean electronic permittivity. The principal indices are listed lowest first, and the birefringence is their spread.", "Tensors have x along a and y in the plane of a and b, and a Born tensor is that of the atom at its site's listed position, with a row for each direction of the field. An element's sites are numbered in the structure's order.", "The structure's stability wasn't tested in HSE06.", "The remaining notes are on the crystal's structure and ground state.", "In our tests on oxides, the gap in r²SCAN with a U missed measured ones by 0.5 eV on average, and was about as often too wide as too narrow.", "r²SCAN+U can choose the wrong magnetic order, or give one to a crystal that really has none.", "With a U, an order of the d orbitals can distort a crystal far more than it really does."], "caution": "The crystal's structure or ground state is in some doubt; see the notes after the results.", "structure": {"cell": {"a": 4.899, "b": 5.729, "c": 6.114, "alpha": 116.89, "beta": 107.35, "gamma": 90.07}, "sites": [["Ca", "2i", 0.1725, 0.7216, 0.4505], ["Co", "1a", 0, 0, 0], ["Co", "2i", 0.4951, 0.2559, 0.0006], ["O", "2i", 0.1059, 0.6824, 0.8093], ["O", "2i", 0.1153, 0.1237, 0.8021], ["O", "2i", 0.4036, 0.0887, 0.1924], ["O", "2i", 0.4644, 0.5895, 0.2052]], "relaxed_in": "r²SCAN+U (U = 2.3 eV on Co)", "starting_structure": "a calculated one from the Materials Project"}, "values": {"electronic_permittivity": 5.9, "refractive_index": 2.43, "principal_refractive_indices": [1.974, 2.572, 2.68], "birefringence": 0.705, "reflectance_below_the_gap": 0.174, "electronic_polarisability_Å3_per_formula_unit": 21.3, "electronic_permittivity_tensor": [[6.62, 0, -0.02], [0, 7.15, 0.3], [-0.02, 0.3, 3.93]], "born_charges_e": [{"site": "Ca", "mean": 2.68, "tensor": [[2.17, -0.03, 0.13], [-0.09, 2.16, 0.29], [-0.01, 0.02, 3.72]]}, {"site": "Co1", "mean": 3.73, "tensor": [[5.84, -0.07, -2.33], [0.02, 3.93, -0.15], [-0.83, 0.29, 1.42]]}, {"site": "Co2", "mean": 3.55, "tensor": [[3.95, 0.01, 0.99], [0.11, 5.3, 0.51], [0.38, 0.38, 1.39]]}, {"site": "O1", "mean": -2.01, "tensor": [[-2.59, 0.72, 0.16], [0.55, -1.84, -0.71], [-0.07, -0.51, -1.6]]}, {"site": "O2", "mean": -2.1, "tensor": [[-2.84, -0.74, -0.31], [-0.71, -1.8, 0.51], [-0.36, 0.29, -1.67]]}, {"site": "O3", "mean": -2.04, "tensor": [[-2.32, 0.01, -0.36], [-0.03, -2.61, 0.05], [-0.14, -0.04, -1.2]]}, {"site": "O4", "mean": -1.94, "tensor": [[-1.29, 0.06, 0.54], [0.16, -3.18, -0.57], [0.6, -0.28, -1.35]]}]}, "ground_state": {"method": "r²SCAN+U", "program": "dft", "energy_above_hull_meV_per_atom": 40, "magnetic_order": "ferrimagnetic", "kind_of_order_is_decided_in_this_method": false}, "notes_on_the_results": {"notes": ["The remaining notes are on the crystal's structure and ground state.", "The crystal's relaxation began in space group C2/m with 13 atoms in the primitive cell, and didn't keep that symmetry.", "Learned potentials relaxed some other structures of this formula and put them higher, and DFT didn't calculate them, so one may still be lower.", "The magnetic order is undecided, since the lowest states are too close to rank with confidence."]}, "run_times": {"this_property": ["HSE06 single point (13 atoms, 36 k-points, spin-polarised): 1.8 min on 16 vCPUs (AMD EPYC).", "HSE06 DFPT permittivity and Born charges with their ground state (13 atoms, 36 k-points, further k-points of its own for the field's response, spin-polarised): 7.8 min on 16 vCPUs (Intel Xeon).", "Together these used 2.5 vCPU-hours."]}}